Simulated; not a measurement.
{"formula": "CaLaFeVO6", "space_group": "P1", "property": "orbital make-up of the electronic states", "method": {"name": "r²SCAN+U (U = 2.5 eV on Fe and 1 eV on V), with Löwdin's projections of the states", "program": "our DFT code", "known_error": "In our tests on eleven compounds of Cr to Ni, VASP's U, which acts on other orbitals than our DFT code's, gave the d states 1 to 9 points more of the valence edge, in one made the lowest empty state another band's, and moved the d states' centre up by up to 0.4 eV and the anion's p down by up to 0.6 in the five where those were compared, while another choice of orbitals often changes a share by 10 to 60% of itself."}, "notes": ["Our DFT code projects the states on free atoms' orbitals, made orthogonal by Löwdin's method, and our own script averages over energy, so counts and shares are approximate.", "A shell's centre is the mean energy of the middle 80% of its filled states, over all its element's atoms, and its marks are the means around their 10% and 90% points. Its count includes its share of the bonds, so a formally empty shell has one too.", "What a shell has below the lowest energy that is counted, as in the 2s bands of N, O and F, is left out, so its count can be short.", "Energies are from the valence-band top, and states are counted down to −12 eV. A shell may have gaps between its marks, so its centre is a mean and needn't be a level. Weight in a distant band can pull a mark far out, and the centre too.", "The U lowers the filled states of the shell that it acts on and raises the empty ones, so these figures depend on its size.", "The shares of the highest filled and the lowest empty state are means over any states that are degenerate with them. Those within 0.3 eV can differ, since a flatter band nearby can outweigh that state.", "The rest of the states lies in shells that aren't named, such as most elements' outer s, or in no orbital, as between the atoms. Most metals' empty p shells aren't projected on, so their neighbours' counts and shares take in part of that weight.", "The empty d shell of Ca is projected on for the shares, and not for the counts.", "The d shells of Ca and La are wide enough to take in part of the neighbours' states, so their weight in the filled states can be too high.", "The f shell of La is empty in the free atom, so its count is mixed in from other states, and its weight in the filled states depends much on the projection.", "The remaining notes are on the crystal's structure and ground state.", "In our tests on oxides, the gap in r²SCAN with a U missed measured ones by 0.5 eV on average, and was about as often too wide as too narrow.", "r²SCAN+U can choose the wrong magnetic order, or give one to a crystal that really has none."], "caution": "The crystal's structure or ground state is in some doubt; see the notes after the results.", "values": {"filled_shells": {"La 5d": {"electrons_per_atom": 1.2, "centre_eV": -4.01, "lower_mark_eV": -5.8, "upper_mark_eV": -2.2}, "La 4f": {"electrons_per_atom": 0.2, "centre_eV": -3.01, "lower_mark_eV": -5.1, "upper_mark_eV": -1.7}, "Fe 3d": {"electrons_per_atom": 5.6, "centre_eV": -6.46, "lower_mark_eV": -7.6, "upper_mark_eV": -2.5}, "V 3d": {"electrons_per_atom": 2.9, "centre_eV": -3.63, "lower_mark_eV": -5.7, "upper_mark_eV": -0.1}, "O 2p": {"electrons_per_atom": 5.0, "centre_eV": -3.46, "lower_mark_eV": -5.7, "upper_mark_eV": -1.7}}, "shares_within_0.3_eV_of_the_valence_band_top_percent": {"V 3d": 64, "O 2p": 29, "Fe 3d": 2, "La 5d": 2, "Ca 3d": 1, "La 4f": 1, "the rest": 2}, "shares_within_0.3_eV_of_the_conduction_band_bottom_percent": {"V 3d": 66, "O 2p": 15, "Fe 3d": 14, "La 5d": 2, "La 4f": 1, "Ca 3d": 1, "the rest": 2}, "shares_of_the_highest_filled_state_percent": {"V 3d": 63, "O 2p": 31, "La 5d": 1, "Ca 3d": 1, "La 4f": 1, "the rest": 2}, "shares_of_the_lowest_empty_state_percent": {"V 3d": 61, "Fe 3d": 23, "O 2p": 11, "La 5d": 2, "Ca 3d": 1, "La 4f": 1, "the rest": 2}}, "structure": {"cell": {"a": 5.442, "b": 5.438, "c": 12.292, "alpha": 102.56, "beta": 102.3, "gamma": 91.4}, "sites": [["Ca", "1a", 0, 0, 0], ["Ca", "1a", 0.3358, 0.3351, 0.6665], ["Ca", "1a", 0.6669, 0.6658, 0.3325], ["La", "1a", 0.1491, 0.1744, 0.3249], ["La", "1a", 0.4836, 0.5078, 0.991], ["La", "1a", 0.8187, 0.8437, 0.6579], ["Fe", "1a", 0.0733, 0.5882, 0.1599], ["Fe", "1a", 0.7407, 0.257, 0.4956], ["Fe", "1a", 0.9073, 0.4227, 0.8279], ["V", "1a", 0.2393, 0.7542, 0.4941], ["V", "1a", 0.4086, 0.9239, 0.8277], ["V", "1a", 0.572, 0.0874, 0.1616], ["O", "1a", 0.0316, 0.552, 0.9944], ["O", "1a", 0.06, 0.4907, 0.5235], ["O", "1a", 0.1198, 0.709, 0.8038], ["O", "1a", 0.1127, 0.632, 0.3301], ["O", "1a", 0.2028, 0.213, 0.8254], ["O", "1a", 0.282, 0.2916, 0.1594], ["O", "1a", 0.3649, 0.8875, 0.6623], ["O", "1a", 0.3918, 0.8215, 0.189], ["O", "1a", 0.4308, 0.0217, 0.4715], ["O", "1a", 0.4427, 0.9658, 0.9946], ["O", "1a", 0.5334, 0.5527, 0.4925], ["O", "1a", 0.6095, 0.6281, 0.8255], ["O", "1a", 0.6971, 0.2205, 0.326], ["O", "1a", 0.702, 0.1314, 0.8563], ["O", "1a", 0.7651, 0.3508, 0.1361], ["O", "1a", 0.7784, 0.2983, 0.6611], ["O", "1a", 0.8651, 0.8828, 0.1594], ["O", "1a", 0.9478, 0.9589, 0.4911]], "relaxed_in": "r²SCAN+U (U = 2.5 eV on Fe and 1 eV on V)", "starting_structure": "a calculated one from the Materials Project"}, "ground_state": {"method": "r²SCAN+U", "program": "our DFT code", "energy_above_hull_meV_per_atom": 26, "magnetic_order": "antiferromagnetic"}, "notes_on_the_results": {"notes": ["The remaining notes are on the crystal's structure and ground state.", "The lowest calculated mixture of competing phases rests on the fitted energy of Fe, with which that metal's compounds are usually off by 0.1 eV for each of its atoms, and seldom by over 0.3. Alloys and other metal-rich compounds of Fe are left out in r²SCAN+U, and one of them might lower the mixture.", "The electrons with a U may settle in several states, and this is the lowest that a search found in this cell."]}, "run_times": {"this_property": ["Our DFT code, r²SCAN+U single point with density of states, 2 runs (60 atoms, 48 k-points, 280-point k-mesh for the density of states, spin-polarised): 36 min each on 16 vCPUs (AMD EPYC).", "Of these, the runs added for the analysis of the shells (methods run: r²SCAN+U) used 9.7 vCPU-hours.", "Of these, the runs added for the analysis of the band edges (methods run: r²SCAN+U) used 9.6 vCPU-hours.", "A calculation may also rest on runs that weren't added for it."]}}